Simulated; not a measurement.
{"formula": "NaGaO2", "space_group": "Pbca", "property": "relaxed structure and formation energy", "method": {"name": "r²SCAN", "program": "dft", "known_error": "On oxides and halides in our tests, it missed measured formation enthalpies by 0.07 eV per atom and volumes by 1% on average. Its competing phases and elements may have used any of our builds. Put on one zero, their energies agreed within 0.13 meV per atom in nine of ten, but about one magnetic run in fifty ended in another state."}, "notes": ["A learned potential took the relaxation's first steps, and DFT finished it. No distortion of lower symmetry was looked for, except any that an order of spins or orbitals brings, so the crystal may be unstable against one.", "The hull is built from a list of measured and predicted phases of these elements, in the same method. Most of those were relaxed by a learned potential and then loosely by DFT, which in a few left the potential's cell as it was.", "A label such as Na1 counts that element's sites, in the structure's order.", "The formation energy is relative to bcc Na, α-Ga and O₂ molecules.", "A real form can lie above another if it is made at high pressure or temperature. DFT can also misrank two forms, as r²SCAN puts rutile above anatase, and hcp Co above bcc.", "The gap in r²SCAN is typically 20 to 30% too narrow, by our tests."], "structure": {"cell": {"a": 5.292, "b": 10.571, "c": 14.807}, "sites": [["Na", "8c", 0.185, 0.2266, 0.1898], ["Na", "8c", 0.2217, 0.0151, 0.0628], ["Ga", "8c", 0.1929, 0.2224, 0.4379], ["Ga", "8c", 0.197, 0.5246, 0.8128], ["O", "8c", 0.1357, 0.5205, 0.2087], ["O", "8c", 0.1532, 0.7291, 0.044], ["O", "8c", 0.2088, 0.5559, 0.4179], ["O", "8c", 0.2258, 0.6964, 0.8317]], "relaxed_in": "r²SCAN", "before_relaxation": {"source": "a measured one from the Crystallography Open Database", "space_group": "Pbca", "cell": {"a": 5.314, "b": 10.623, "c": 14.778}, "sites": [["Na", "8c", 0.185, 0.227, 0.19], ["Na", "8c", 0.217, 0.015, 0.066], ["Ga", "8c", 0.1915, 0.2233, 0.4382], ["Ga", "8c", 0.1957, 0.5245, 0.8126], ["O", "8c", 0.134, 0.519, 0.211], ["O", "8c", 0.14, 0.726, 0.04], ["O", "8c", 0.212, 0.558, 0.417], ["O", "8c", 0.225, 0.694, 0.83]]}}, "values": {"formation_energy_eV_per_atom": -2.051, "energy_above_hull_meV_per_atom": 8, "cohesive_energy_eV_per_atom": 4.45, "band_gap_eV": 3.52, "gap_is_direct": true, "least_direct_gap_eV": 3.52, "density_g_per_cm3": 4.0, "volume_Å3_per_atom": 12.94, "magnetic_order": "none", "dimensions_of_bonding": 3, "is_polar": false, "nearest_neighbours_Å": {"Ga–O": 1.84, "Na–O": 2.27}, "neighbours": {"Na1": "8 O (4 at 2.30 to 2.39 and 4 at 3.13 to 3.24 Å) and 1 Na at 2.93 Å [2 more O at 3.87 to 3.93 Å]", "Na2": "6 O (4 at 2.27 to 2.37 and 2 at 3.06 Å) and 2 Na at 2.93 and 3.01 Å", "Ga1 and Ga2": "4 O at 1.84 to 1.86 Å [GaO₄ tetrahedron, angles 104 to 120°]", "O1": "2 Ga at 1.84 and 1.85 Å (122° apart) and 4 Na (2 at 2.29 to 2.39 and 2 at 3.13 to 3.14 Å)", "O2 and O3": "2 Ga at 1.84 to 1.86 Å (120 to 125° apart) and 3 Na (2 at 2.27 to 2.37 and 1 at 3.06 Å)", "O4": "2 Ga at 1.84 Å (127° apart) and 2 Na at 2.30 and 2.34 Å"}, "shortest_distances_of_other_pairs_Å": {"Na–Ga": 3.14, "Ga–Ga": 3.2}, "lowest_mixture_of_other_formulas": [{"formula": "NaGa5O8", "space_group": "P4_332", "share_of_atoms": 0.5, "formation_energy_eV_per_atom": -2.072, "structure_is_from": "OQMD"}, {"formula": "Na3GaO3", "space_group": "P-1", "share_of_atoms": 0.5, "formation_energy_eV_per_atom": -1.812, "structure_is_from": "OQMD"}], "energy_above_that_mixture_meV_per_atom": -109}, "measured": ["Measured at 295 K: a = 5.314 Å, b = 10.623 Å and c = 14.778 Å (Villafuerte-Castrejón et al., Acta Crystallographica C, 2002; COD 2012690). The relaxed volume is 0.7% smaller. In the measured cell, the relaxed fractional coordinates put every atom within 0.10 Å of its measured place.", "Measured on NaGaO2 (β-NaFeO2 type, Pna21): density 3.91 g/cm³.", "Measured: volume 13.04 Å³/atom (295 K, diffraction)."], "notes_on_the_results": {"notes": ["Through its 8 O, Na1 shares faces with 3 Na, edges with 1 Na and 6 Ga, and corners with 9 Na and 4 Ga. Through its 6 O, Na2 shares a face with 1 Na, edges with 3 Na and 3 Ga, and corners with 7 Na (Na–O–Na 130 to 157°) and 6 Ga. Through its 4 O, Ga1 shares edges with 4 Na, and corners with 5 Na and 4 Ga (Ga–O–Ga 120 to 127°). Through its 4 O, Ga2 shares edges with 5 Na, and corners with 5 Na and 4 Ga (Ga–O–Ga 120 to 127°).", "The crystal lies 8 meV per atom above another structure of this formula, a measured one (COD 1535667) in space group Pna2_1. That structure has a formation energy of −2.060 eV per atom and 13.1 Å³ per atom, and is listed with 16 atoms in its primitive cell. On its own mesh of k-points, that structure's gap is 3.6 eV in r²SCAN.", "The relaxed crystal is itself among the listed phases, one from the Materials Project, and the Materials Project or the COD lists a sample in its space group.", "No moments survive from a start with parallel spins.", "The band gap is direct, at Γ."]}, "run_times": {"relaxation_and_ground_state": ["The learned potential PET-MAD, first guess at the structure, which DFT may not use (64 atoms): 18 s on 4 vCPUs (AMD EPYC).", "r²SCAN single point, 2 runs (64 atoms): 56 s (16 k-points, spin-polarised) and 94 s (48 k-points) on 4 vCPUs.", "r²SCAN relaxation (64 atoms, 16 k-points, 5 steps): 56 s on 16 vCPUs (Intel Xeon).", "r²SCAN single point with band energies (64 atoms, 16 k-points, bands at 36 k-points): 31 s on 16 vCPUs (AMD EPYC).", "r²SCAN single point with band energies (64 atoms, 16 k-points, bands at 4 k-points): 21 s on 4 vCPUs (AMD EPYC 9R05).", "Together these used 36 vCPU-minutes."]}}